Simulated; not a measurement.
{"formula": "La3MnWO6S3", "space_group": "P6_3/m", "property": "altermagnetism and spin splitting", "method": {"name": "r²SCAN", "program": "dft", "known_error": "Its classing of a given order agreed with a second analysis for all 137 antiferromagnets in our tests, so it is as sure as the calculated order and structure."}, "notes": ["In the calculated order, spins are opposed in half of the Mn–Mn pairs at 2.78 Å. The real crystal's pattern can be another.", "The values leave out spin–orbit coupling.", "The remaining notes are on the crystal's structure and ground state.", "r²SCAN can choose the wrong magnetic order, or give one to a crystal that really has none."], "caution": "The crystal's structure or ground state is in some doubt; see the notes after the results.", "structure": {"cell": {"a": 9.466, "c": 5.554}, "sites": [["La", "6h", 0.4081, 0.0888, 0.25], ["Mn", "2b", 0, 0, 0], ["W", "2c", "1/3", "2/3", 0.25], ["O", "12i", 0.1631, 0.5288, 0.0267], ["S", "6h", 0.0447, 0.8179, 0.25]], "relaxed_in": "r²SCAN", "starting_structure": "a calculated one from the Alexandria database"}, "values": {"is_altermagnet": false, "largest_spin_moment_within_a_sphere_μB": 3.5, "best_other_order_less_best_altermagnet_meV_per_magnetic_atom": -115}, "ground_state": {"method": "r²SCAN", "program": "dft", "energy_above_hull_meV_per_atom": 0, "magnetic_order": "antiferromagnetic"}, "notes_on_the_results": {"notes": ["It isn't an altermagnet, since a translation takes one spin's atoms to the other's, which makes the two spins' bands the same at every k-point. Of the orders that were searched, the best altermagnet lies 115 meV per Mn higher. That compares the best order of each sort on the structure and k-points of the search's rougher runs, and so leaves out what each gains by relaxing.", "The remaining notes are on the crystal's structure and ground state.", "Without a U, the gap in r²SCAN of a compound with moments on an open d shell can be several times too narrow."]}}